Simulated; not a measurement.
{"formula": "CuInS2", "space_group": "Pnma", "property": "Bader charges", "method": {"name": "r²SCAN, with Bader's analysis of the density", "program": "our DFT code", "known_error": "In our tests on over 100 crystals, our DFT code's and VASP's mean charges of an element differed by 0.01 e in the median, and by about 0.3 e at most, in perchlorates, where our DFT code's match a calculation with all the electrons."}, "notes": ["A Bader charge is not an oxidation state: in a salt it's usually smaller, and in an alloy it also counts how the atoms share the space.", "Our own script averages the atoms' charges, and gives any maximum of the density on a bond between two like atoms of a non-metal or metalloid to those atoms.", "The remaining notes are on the crystal's structure and ground state.", "r²SCAN puts Cu's and Ag's filled d levels too high, so such a compound's gap is typically 0.6 to 1.1 eV too narrow, and can close."], "structure": {"cell": {"a": 12.884, "b": 3.835, "c": 6.325}, "sites": [["Cu", "4c", 0.0583, 0.25, 0.0708], ["In", "4c", 0.3599, 0.25, 0.0218], ["S", "4c", 0.0353, 0.25, 0.7269], ["S", "4c", 0.2008, 0.25, 0.2727]], "relaxed_in": "r²SCAN", "starting_structure": "a calculated one from the Open Quantum Materials Database"}, "values": {"mean_charges_e": {"Cu": 0.5, "In": 1.42, "S": -0.96}, "mean_basin_volumes_Å3": {"Cu": 13.9, "In": 15.6, "S": 24.3}}, "ground_state": {"method": "r²SCAN", "program": "our DFT code", "energy_above_hull_meV_per_atom": 66, "magnetic_order": "none"}, "notes_on_the_results": {"notes": ["The remaining notes are on the crystal's structure and ground state.", "The crystal lies 66 meV per atom above another structure of this formula, a measured one (COD 9009929) in space group I-42d."]}, "run_times": {"this_property": ["Our DFT code, r²SCAN single point with Bader charges (16 atoms, 112 k-points): 26 s on 4 vCPUs (AMD EPYC)."]}}